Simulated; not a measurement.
{"step": "Si2H6* → SiH3SiH2* + H*", "covered_by": "Si*, 18 in the cell, or 11.8 a nm²", "face": "TaSi₂(10-12)", "about": "Part of a network of reactions for the thermal atomic layer deposition of TaSi2 on itself. The slab was cut from the crystal at rev-vdW-DF2's lattice (a = 4.800, c = 6.586 Å), and is 7.6 Å thick, with its lowest 52% of atoms held and Si outermost. In rev-vdW-DF2 it had the lowest surface energy of 24 endings of 6 low-index faces that aren't polar, each in its smallest cell, at chemical potentials midway between those of the film's equilibria with its two neighbouring solids. In rev-vdW-DF2's tests of this slab with Cl, CO and an adatom, a finer k-mesh than the energies' moved an energy of adsorption by up to 0.009 eV (0.6%), a wider cell (where the site was the same) by 0.01 eV (0.7%), and more held layers by 0.06 eV (3.8%), where the percentages are of those energies' mean size.", "method": "Plane-wave PAW DFT in our DFT code. rev-vdW-DF2 made the structures and vibrations, from starts that learned potentials proposed, and r²SCAN+rVV10, optB88-vdW and RPBE are single points on those structures. optB88-vdW is close kin to rev-vdW-DF2, so their agreement shows little. RPBE has no dispersion, so it binds large fragments too weakly, to the slab and to each other. A star marks what is adsorbed. Energies are electronic, with no zero-point energy unless they say so. PET-MAD ran with D3 dispersion. The slab is Ta27Si60, with its lowest 45 atoms held, in a cell of 1.53 nm² by 27.5 Å, with a dipole correction. Its k-mesh is 2×2 shifted for structures and 3×3 shifted for energies, which are extrapolated from a Gaussian smearing of 0.2 eV. Each energy had a search for lower electronic states. rev-vdW-DF2's also tested for a magnet, and the other methods have spin only where it found one. In a bond or a structure the slab's atoms are marked (s) and the layer's (l), and z is from the slab's highest atom under the layer alone. Atoms count as bonded within 1.22 times the sum of their covalent radii plus 0.1 Å, and hollows of different stacking aren't told apart. Wavenumbers are with the slab held still, so by the reduced mass the stretch of a bond to one of its atoms is too low, by up to about half where that atom is much the lighter. The layer is held still too, so the stretch of a heavy atom's bond to one of its light atoms can be several times too low. The layer serves as the surface. Its atoms stay near their places in the lowest arrangement found in which all touch the slab, and none of the slab's moves by over about 1.8 Å. Each energy is taken against that layer alone. Whatever the equation names is added to the whole layer. Whether such a layer would form, or last at a process's temperature, isn't tested here. Each reactant and product is at its lowest found, in a cell of its own with the whole layer. But Si2H6* was sought by landing the free molecule, so a lower form may lie behind a barrier. A path may pass through such a form, and the values still count from the given one.", "the_layer_alone_in_rev-vdW-DF2": {"copies_by_their_bonds": {"Si to 1 Si and 1 Ta": 5, "Si to 3 Si and 1 Ta": 4, "Si to 2 Si and 2 Ta": 4, "Si to 1 Si": 2, "Si to 4 Si and 2 Ta": 1, "Si to 1 Si and 2 Ta": 1, "no bond to the slab": 1}, "contacts_of_bonding_length_between_copies": {"Si–Si": 20}, "it_rebuilds_the_face": "It moves atoms of the slab by up to about 1.6 Å."}, "search": "The learned potential PET-MAD began 18 scans and 40 guesses with the bonds half made, and refined the lowest. DFT tried 3 of its lowest paths, and a lower one may exist. Moves between sites are taken to be faster than the step.", "known_errors": ["Against 15 barriers of small molecules on Ru, Rh, Ir and NiAl, derived from measurements (three are those of functionals that match molecular beams, one of them RPBE), the mean absolute error was 0.41 eV (46% of the mean size) in rev-vdW-DF2, 0.50 (55%) in r²SCAN+rVV10, 0.35 (39%) in optB88-vdW and 0.16 (18%) in RPBE. On average rev-vdW-DF2 put the 7 from the gas 0.56 eV (77%) too low, the 5 splittings on the surface 0.29 eV (31%) too low and the 3 recombinations 0.28 eV (22%) too high. In rev-vdW-DF2, 29 differences between them of over 0.2 eV (0.87 on average) were 58% off, and 86% had the right sign. So rev-vdW-DF2 missed our pass mark (0.2 eV and 25%, with differences under 50% off and 85% right in sign). RPBE met it. Trends between faces are barely tested. No measured case had a halogen, a precursor or a large ligand, or was on Mo or a silicide.", "That check is of clean faces. Among spectators only two values were checked, water's binding among O on Ru and CO's barrier to burning among O on Rh (with 0.44 of a layer, against the measured 0.5), and the mean absolute error was 0.18 eV (20% of the mean size) in rev-vdW-DF2, 0.33 (37%) in r²SCAN+rVV10, 0.18 (21%) in optB88-vdW and 0.27 (30%) in RPBE. These are too few for a pass.", "A lower arrangement may exist. A fragment that is no step's reactant has seldom had such a start.", "Of 161 random states and tops on covered faces, a search twice as long from another seed found one lower by over 0.1 eV for 29 (18%), by 1.12 eV at most, and only a higher one for 25. It found one for 1 of the 2 that had none.", "In 14 random cases with no spin in the narrower cells, VASP's r²SCAN+rVV10 gave the saddles' heights over their two ends within 0.008 eV of this program's on average (1.0% of their mean size), and 0.04 eV at worst."], "outcome": "The top is a saddle that was converged on DFT's forces, with a negative curvature along its mode. DFT relaxations from its two sides gave the structures before and after it. Those could stop at 0.05 eV/Å, so either may be a shelf and no true minimum.", "top_above_the_reactants_eV": {"covered": {"rev-vdW-DF2": 0.68, "r²SCAN+rVV10": 0.61, "optB88-vdW": 0.77, "RPBE": 0.73, "range": "0.16 eV, 23% of their mean size (0.16 eV without RPBE)"}, "clean": {"rev-vdW-DF2": 0.17, "r²SCAN+rVV10": 0.21, "optB88-vdW": 0.18, "RPBE": 0.16}}, "top_above_the_free_molecule_eV": {"covered": {"rev-vdW-DF2": 0.21, "r²SCAN+rVV10": 0.16, "optB88-vdW": 0.2, "RPBE": 1.01, "range": "0.85 eV, 215% of their mean size (0.05 eV without RPBE)", "signs": "agree"}, "clean": {"rev-vdW-DF2": -1.24, "r²SCAN+rVV10": -1.38, "optB88-vdW": -0.98, "RPBE": -0.28}}, "top_above_the_products_eV": {"covered": {"rev-vdW-DF2": 1.87, "r²SCAN+rVV10": 2.07, "optB88-vdW": 1.93, "RPBE": 2.03, "range": "0.20 eV, 10% of their mean size (0.20 eV without RPBE)"}, "clean": {"rev-vdW-DF2": 0.63, "r²SCAN+rVV10": 0.76, "optB88-vdW": 0.48, "RPBE": 0.51}}, "reaction_energy_eV": {"covered": {"rev-vdW-DF2": -1.18, "r²SCAN+rVV10": -1.46, "optB88-vdW": -1.16, "RPBE": -1.3, "range": "0.30 eV, 24% of their mean size (0.30 eV without RPBE)", "signs": "agree"}}, "rise_of_the_top_from_the_clean_face_eV": {"rev-vdW-DF2": 1.44, "r²SCAN+rVV10": 1.54, "optB88-vdW": 1.19, "RPBE": 1.29, "range": "0.35 eV, 26% of their mean size (0.35 eV without RPBE)", "signs": "agree"}, "rates": {"about": "By transition-state theory, at kT/h over the highest in free energy of the top and the two sides, with no tunnelling, diffusion or count of equivalent paths. Where two fragments meet, a constant is per site, and is to be multiplied by both coverages. The adsorbate's atoms vibrate harmonically on a rigid slab, with imaginary modes and those under 50 cm⁻¹ raised to that, which understates the entropy of what is loosely bound. They leave out the layer's own vibrations and the entropy of its arrangements.", "°C": [200, 300, 400], "forward": {"rev-vdW-DF2_zero_point_change_to_the_top_eV": -0.1, "rev-vdW-DF2_prefactor_over_the_top_at_300_°C_per_s": "8.7e+11", "log10_rate_constant_per_s": {"rev-vdW-DF2": [5.7, 6.8, 7.6], "r²SCAN+rVV10": [6.4, 7.4, 8.1], "optB88-vdW": [4.8, 6.0, 6.9], "RPBE": [5.2, 6.4, 7.2], "range": [1.6, 1.4, 1.2], "range_without_RPBE": [1.6, 1.4, 1.2]}}, "backward": {"rev-vdW-DF2_zero_point_change_to_the_top_eV": -0.09, "rev-vdW-DF2_prefactor_over_the_top_at_300_°C_per_s": "4.1e+12", "log10_rate_constant_per_s": {"rev-vdW-DF2": [-6.3, -3.0, -0.6], "r²SCAN+rVV10": [-8.6, -4.8, -2.2], "optB88-vdW": [-7.0, -3.5, -1.1], "RPBE": [-8.0, -4.4, -1.8], "range": [2.3, 1.8, 1.6], "range_without_RPBE": [2.3, 1.8, 1.6]}}, "from_the_gas": {"about": "Of an ideal gas that is trapped at every collision, and then either leaves or takes this step, on 15 sites a nm².", "collisions_per_site_and_s_at_10_Pa": [10000.0, 9300.0, 8600.0], "log10_chance_per_collision": {"rev-vdW-DF2": [-5.1, -4.7, -4.4], "r²SCAN+rVV10": [-4.6, -4.3, -4.0], "optB88-vdW": [-5.1, -4.7, -4.4], "RPBE": [-13.7, -11.8, -10.4], "range": [9.1, 7.5, 6.4], "range_without_RPBE": [0.5, 0.4, 0.4]}}}, "in_rev-vdW-DF2": {"apart": {"Si2H6*": "no bond to the slab", "H*": "H to 1 Si", "SiH3SiH2*": "Si to 1 Si"}, "along_the_path": {"before": {"eV_against_the_top_on_the_structures_mesh": -0.66, "parting_Si1–H4_Å": 1.5, "bonded": "no bond to the slab"}, "top": {"eV_against_the_top_on_the_structures_mesh": 0.0, "parting_Si1–H4_Å": 1.75, "bonded": "Si to 1 Si; H to 1 Si"}, "after": {"eV_against_the_top_on_the_structures_mesh": -1.49, "parting_Si1–H4_Å": 3.4, "bonded": "Si to 1 Si; H to 1 Si"}}, "at_the_top": {"bonds_to_the_slab_Å": {"Si1–Si(l)": [2.82], "H4–Si(l)": [1.74]}, "own_bonds_Å": {"Si1–H2": 1.51, "Si1–H3": 1.5, "Si1–H4": 1.75, "Si1–Si5": 2.37, "Si5–H6": 1.49, "Si5–H7": 1.49, "Si5–H8": 1.5}, "bader_charge_e": -0.24, "bader_charges_e": {"Si1": 1.49, "H2": -0.62, "H3": -0.64, "H4": -0.48, "Si5": 1.96, "H6": -0.65, "H7": -0.66, "H8": -0.64}, "work_function_eV": {"the_layer_alone": 4.92, "with_it": 4.79}, "wavenumbers_cm-1": "445i 43 62 96 132 174 198 377 392 436 480 582 624 768 824 885 896 902 1173 2026 2100 2113 2137 2153", "structure_Å": "Si1 0.00 0.00 2.80; H2 -0.46 -0.41 4.18; H3 1.23 -0.82 2.53; H4 -1.29 -1.05 2.25; Si5 0.51 2.27 3.21; H6 -0.60 2.92 3.97; H7 0.80 3.08 1.98; H8 1.73 2.27 4.07; Si(l) -0.03 0.47 0.02; Si(l) -2.10 -2.35 1.43"}}, "notes": ["Si2H6* is bound differently on the clean face (Si to 1 Si and 2 Ta; H to 1 Ta; Si to 1 Si and 1 Ta; H to 1 Si), so the two faces' values are of unlike states.", "Si2H6* is taken as it lands from the gas, with no full bond from its Si to the slab. A form with one may be much lower, and may be the one in which it lands on another face.", "On the clean face, the saddle's mode hardly changes the reacting Si–H distance, so it's mainly another motion, such as a turn, a slide or an approach to the slab.", "The two faces' tops are bound in unlike ways, so their difference includes a change of path.", "In RPBE the reactant lies above the free molecule at this structure, so barriers and rates from that state mean little there."], "doubts": ["Some of these results are doubtful; see the notes after them."], "notes_on_the_results": {"doubts": ["On PET-MAD 13 of 40 starts of Si2H6* on the clean face broke up, so it may split as it lands. Its state is only the lowest that stayed whole."]}, "run_times": ["a search for a fragment's layers with the learned potential PET-MAD (120 atoms): 3,167 s on 16 vCPUs (AMD EPYC).", "anneals by molecular dynamics, and relaxations with a learned potential, and not DFT (105 atoms): 94 s on one shared H100.", "relaxations with a learned potential, and not DFT (105 atoms): 2 s on one shared H100.", "rev-vdW-DF2 relaxation of a slab in our DFT code, 5 runs (105 atoms): 73 to 449 s each on 16 vCPUs (AMD EPYC, Intel Xeon).", "rev-vdW-DF2 single point on a slab in our DFT code, with a search for lower electronic states, 4 runs (105 to 113 atoms): 32 to 756 s each on 16 vCPUs (AMD EPYC, Intel Xeon).", "a search for a fragment's poses with the learned potential PET-MAD (113 atoms): 355 s on 16 vCPUs (Intel Xeon).", "a search for a step's saddles with the learned potential PET-MAD (113 atoms): 2,013 s on 16 vCPUs (AMD EPYC).", "rev-vdW-DF2 search for a saddle and its ends in our DFT code, with the learned potential PET-MAD choosing the steps (113 atoms): 1,769 s on 16 vCPUs (Intel Xeon).", "r²SCAN+rVV10 single point on a slab in our DFT code, with a search for lower electronic states, 2 runs (105 to 113 atoms): 225 to 628 s each on 16 vCPUs (AMD EPYC, Intel Xeon).", "optB88-vdW single point on a slab in our DFT code, with a search for lower electronic states, 2 runs (105 to 113 atoms): 74 to 81 s each on 16 vCPUs (AMD EPYC).", "RPBE single point on a slab in our DFT code, with a search for lower electronic states, 2 runs (105 to 113 atoms): 61 to 79 s each on 16 vCPUs (AMD EPYC).", "rev-vdW-DF2 force constants of an adsorbate by finite differences in our DFT code, 2 runs (113 atoms): 542 to 898 s each on 16 vCPUs (AMD EPYC, Intel Xeon)."]}